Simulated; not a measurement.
{"formula": "K2Li(NH2)3", "space_group": "P4_2/m", "property": "band gap", "method": {"name": "HSE06, without phonons or spin–orbit coupling, but for the values that name the coupling", "program": "dft", "known_error": "In our tests on 150 semiconductors to which it gave 1 to 4 eV, HSE06 missed the measured gap by 0.3 eV on average, and was up to about 1 eV too narrow in ionic ones."}, "values": {"band_gap_eV": 3.62, "gap_type": "indirect", "valence_top_at": "M", "conduction_bottom_at": "Γ", "least_direct_gap_eV": 3.71, "least_direct_gap_at": "Γ", "band_gap_with_spin_orbit_eV": 3.62}, "structure": {"cell": {"a": 6.843, "c": 11.667}, "sites": [["K", "2a", 0, 0, 0], ["K", "2f", 0.5, 0.5, 0.25], ["K", "4i", 0, 0.5, 0.1531], ["Li", "4j", 0.3613, 0.3503, 0], ["N", "4j", 0.2979, 0.6457, 0], ["N", "8k", 0.1968, 0.7157, 0.3511], ["H", "8k", 0.0648, 0.6563, 0.3731], ["H", "8k", 0.1585, 0.8181, 0.2913], ["H", "8k", 0.2635, 0.3231, 0.4319]], "relaxed_in": "r²SCAN", "starting_structure": "a measured one from the Crystallography Open Database"}, "ground_state": {"method": "r²SCAN", "program": "dft", "energy_above_hull_meV_per_atom": 2, "band_gap_eV": 2.7, "magnetic_order": "none"}, "notes_on_the_results": {"notes": ["Spin–orbit coupling doesn't change the gap in r²SCAN on this structure, and so is taken not to change HSE06's."]}, "run_times": {"this_property": ["HSE06 single point with band energies (48 atoms, 18 k-points, bands at 4 k-points): 34 s on 16 vCPUs (AMD EPYC).", "r²SCAN+SOC single point with band energies (48 atoms, 16 k-points, with a search for the band edges over many further k-points): 22 s on 16 vCPUs (AMD EPYC).", "Together these used 15 vCPU-minutes.", "Of these, the runs added for a study of the band edges with spin–orbit coupling (methods run: r²SCAN+SOC) used 5.9 vCPU-minutes.", "A calculation may also rest on runs that weren't added for it."]}}